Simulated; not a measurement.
{"property": "adsorption energy", "adsorbate": "Zr(NEtMe)4", "adsorbate_name": "tetrakis(ethylmethylamido)zirconium", "adsorbate_formula": "C12H32N4Zr", "surface": "bare NiSi(010), in the setting Pnma, whose b is the shortest axis", "series": ["Adsorption of compounds of Zr on bare NiSi(010), in the setting Pnma, whose b is the shortest axis, changing the ligands", "Adsorption of Zr(NEtMe)4 on bare silicides and aluminides, changing the compound"], "definition": "The energy of the slab with one adsorbate, less those of the relaxed clean slab and the free adsorbate, so that a negative one means binding. It has no zero-point, thermal or spin–orbit term.", "method": "Plane-wave PAW DFT, with a dipole correction and Gaussian smearing of 0.2 eV, extrapolated to none. r²SCAN+rVV10 relaxed the slabs at a cutoff of 570 eV with a shifted 2×2 mesh. rev-vdW-DF2 and vdW-DF2 each relaxed the lowest structure and its references again, with no search of its own (so a looser form may be lower in it) and with the slab scaled to its own lattice, at 510 eV (570 for vdW-DF2). The free adsorbate is in a box, at Γ with 0.01 eV of smearing, relaxed from a conformer that the learned potential OrbMol chose. The DFT code's cutoffs are the middle of a smooth edge, and its single points have its search for lower electronic states. The slab's runs have no spin.", "slab": "The slab was cut from the bulk crystal, with 5 atomic layers. The lowest 2 are held at the bulk's places. Its pattern was then repeated in a wider cell. Its cell has 80 Ni and 80 Si, and one adsorbate on one side, which is 0.44 per nm².", "search": "The learned potential PET-MAD with D3 and another learned potential proposed poses from 240 starts and 48 further moves. DFT took a few steps in 10 trials, and went on to relax 2. The search was for the whole molecule, and didn't look for its reactions, whose products may lie much lower. Starts were put in contact, so a barrier may lie between the gas and a structure here.", "known_errors": "This sort of face wasn't checked against measurements. On others r²SCAN+rVV10 mostly bound small adsorbates too strongly, with mean errors of 23% for atoms, radicals and CO on bare metals, 31% for other molecules there and 41% on bare conducting compounds. Against the RPA on its own structures, on Cu, Ru, Mo and TiN, r²SCAN+rVV10 bound molecules more strongly by 0.42 eV on average (44%, in 38 cases), and atoms and radicals by 0.45 eV (12%, in 17). rev-vdW-DF2 did so by 21% and 13%. In 70 random cases, two searches that were at least as thorough as this one differed by over 0.05 eV in five (by up to 1.2 eV, or about 50%), and in a sixth only one of them found a minimum with the molecule whole. So a lower structure is missed in a few per cent or more. In 25 cases, 1.3 to 2 times the area moved the energy by 0.02 eV on average (1%), and 0.19 at most. On ten metallic faces two more held layers moved CO's and O's energies by 0.06 eV on average (2%), and by 0.13 at most.", "notes": ["This five-layer slab takes a (1×2) distortion of up to 0.5 Å, which is calculated and not a measured one, and an adsorbate can change it.", "The energies here count from a higher, metastable form."], "doubts": ["Some of these results are doubtful; see the notes after them."], "adsorption_energy_eV": {"r²SCAN+rVV10": -3.59, "rev-vdW-DF2": -3.06, "vdW-DF2": -1.71}, "agreement": "The 3 functionals agree on the sign. They span 1.88 eV, or 52% of r²SCAN+rVV10's value.", "in_r²SCAN+rVV10": {"geometry": {"about": "A bond here is a distance within 0.4 Å of the sum of two covalent radii, or 0.3 Å with H.", "binding": "Its Zr is bonded to 1 Ni and 1 Si of the surface; 2 of its N are each bonded to 1 Si of the surface.", "bonds_to_the_surface": {"adsorbate Zr (which had bonds to 4 N) to surface Ni": {"ang": [2.99], "bond_index_ICOBI": [0.2]}, "adsorbate N (which had bonds to 2 C and 1 Zr) to surface Si": {"ang": [1.84, 1.87], "bond_index_ICOBI": [0.71, 0.69]}, "adsorbate Zr (which had bonds to 4 N) to surface Si": {"ang": [3.09], "bond_index_ICOBI": [0.29]}}, "height_of_its_lowest_N_over_the_outermost_Ni_and_Si_ang": 1.99, "its_most_changed_bonds_free_and_adsorbed_ang": {"Zr–N": [[2.076, 2.454], [2.072, 2.449], [2.063, 2.074], [2.054, 2.064]], "C–N": [[1.449, 1.511], [1.45, 1.494], [1.45, 1.482], [1.449, 1.471]], "C–H": [[1.101, 1.088], [1.104, 1.093], [1.097, 1.087], [1.101, 1.092]]}, "largest_move_in_the_slab_but_for_H_ang": {"Si": 0.21}, "shortest_distance_to_its_periodic_images_ang": 6.69}, "parts_of_the_energy_eV": {"straining_the_slab": 0.29, "straining_the_adsorbate": 3.6, "joining_the_two_in_those_shapes": -7.48}, "rVV10's_term_within_the_whole_eV": -1.34, "bader_charges_e": {"net_on_the_adsorbate's_atoms": -0.37, "at_its_closest_bonds_before_and_after": {"surface Ni": [-0.53, -0.67], "adsorbate N (which had bonds to 2 C and 1 Zr)": [-1.26, -1.5], "adsorbate Zr (which had bonds to 4 N)": [2.37, 2.26], "surface Si": [0.27, 0.86]}}, "dipole_of_the_free_adsorbate_debye": 0.41, "work_function_clean_and_covered_eV": [4.8, 3.68], "d_band_centre_of_the_clean_site_from_the_fermi_level_eV": {"Ni": -1.97}, "other_relaxed_structures": [{"binding": "1 of its N is bonded to 1 Ni of the surface; 2 of its N are each bonded to 1 Si of the surface.", "closest_bonds": ["adsorbate N (which had bonds to 2 C and 1 Zr) to surface Ni, 2.02 Å", "adsorbate N (which had bonds to 2 C and 1 Zr) to surface Si, 1.90 Å"], "energy_from_the_same_zero_eV": -3.37}], "structure": {"about": "In Å, from the slab's nearest atom, with z along the outward normal.", "cell_ang": [[15.057, 0.0, 0.0], [-1.294, 15.001, 0.0], [0.0, 0.0, 31.0]], "adsorbate": ["Zr 1.36 1.93 2.06", "C 0.49 3.05 6.09", "C 0.11 2.17 4.90", "N 0.27 2.81 3.59", "C -0.65 3.94 3.50", "H 1.49 3.47 5.96", "H -0.21 3.87 6.23", "H 0.50 2.45 7.00", "H -0.95 1.88 5.02", "H 0.68 1.24 4.92", "H -0.66 4.37 2.50", "H -1.67 3.62 3.73", "H -0.38 4.74 4.20", "C 2.97 -1.63 3.95", "C 3.14 -0.52 2.92", "N 2.57 0.78 3.28", "C 3.08 1.21 4.57", "H 1.93 -1.73 4.27", "H 3.58 -1.47 4.83", "H 3.27 -2.58 3.50", "H 4.22 -0.40 2.71", "H 2.70 -0.84 1.97", "H 2.70 0.58 5.39", "H 2.79 2.23 4.78", "H 4.17 1.14 4.59", "C -1.35 -1.91 2.67", "C -0.21 -0.91 2.63", "N -0.44 0.28 1.77", "C -1.70 0.93 2.15", "H -1.66 -2.19 1.66", "H -2.23 -1.53 3.19", "H -1.02 -2.82 3.18", "H 0.01 -0.55 3.64", "H 0.69 -1.41 2.26", "H -1.82 1.88 1.62", "H -1.69 1.13 3.23", "H -2.56 0.30 1.93", "C 5.09 2.81 2.63", "C 4.01 3.87 2.74", "N 2.86 3.84 1.75", "C 2.13 5.08 2.08", "H 5.63 2.78 3.58", "H 5.82 3.05 1.85", "H 4.69 1.82 2.42", "H 4.48 4.86 2.66", "H 3.54 3.83 3.73", "H 2.77 5.96 1.93", "H 1.81 5.05 3.13", "H 1.25 5.20 1.45"], "nearest_atoms_of_the_slab": ["Si 0.00 0.00 0.00", "Si 3.43 3.75 -0.03", "Ni -0.16 5.86 -0.22", "Ni 5.68 3.97 -0.24", "Ni -1.19 -3.51 -0.23", "Ni 2.21 0.28 -0.28", "Si -3.74 -0.05 -0.33", "Ni -3.58 2.16 -0.27", "Si -0.21 3.58 -0.02", "Si 3.20 7.46 -0.22", "Ni 1.07 -2.15 -0.34", "Ni 4.45 1.59 -0.36", "Si 4.35 -0.71 -0.34", "Si 7.83 2.99 -0.29", "Si -3.38 -3.83 -0.22", "Ni 1.59 4.12 -1.56", "Ni -2.44 4.51 -0.28", "Si 1.49 6.39 -1.64", "Si -1.87 2.69 -1.63", "Si 3.41 -3.31 -0.24", "Si -0.82 -1.77 -1.61", "Ni -1.82 0.38 -1.55", "Si 6.84 0.42 -0.24", "Ni 0.98 8.24 -0.31", "Ni -3.12 -1.92 -1.58", "Ni 3.76 5.59 -1.50", "Ni 0.32 1.82 -1.52", "Ni 7.93 5.31 -0.31"]}}, "as_the_other_functionals_relaxed_it": {"rev-vdW-DF2": {"lattice_longer_by_percent": 0.9, "bond_from_its_Zr_to_Ni_ang": 2.96}, "vdW-DF2": {"lattice_longer_by_percent": 4.0, "binding": "2 of its N are each bonded to 1 Si of the surface; its Zr is bonded to 1 Ni and 1 Si of the surface.", "bond_from_its_N_to_Si_ang": 1.91, "clean_slab's_largest_move_from_r²SCAN+rVV10's_scaled_one_ang": 0.5}}, "orbital_levels_from_the_vacuum_eV": {"about": "An empty level within 1.2 eV of the vacuum is left out.", "r²SCAN+rVV10": {"free_adsorbate": {"highest_filled": -4.65}}}, "notes_on_the_results": {"doubts": ["It counts as whole, but has 2 Zr–N bonds stretched by over 18%, and so has gone part of the way to a reaction."]}, "runs_below": "They are those on the slab with its adsorbate, and any that ran out of memory. The references' had like inputs, and are left out with their warnings. The first steps were stopped after six on purpose, which the DFT code can call a failure.", "run_times": ["relaxations with a learned potential, and not DFT (209 atoms): 70 s on one shared H100.", "search for poses with the learned potential PET-MAD-S 1.6.0 and D3 (209 atoms): 2,493 s on 16 vCPUs (Intel Xeon).", "r²SCAN+rVV10 first steps from several poses in the DFT code, 3 runs (209 atoms): 1,093 to 2,369 s each on 16 vCPUs (AMD EPYC, Intel Xeon).", "r²SCAN+rVV10 relaxation, 2 runs (209 atoms): 1,399 to 3,169 s each on 16 vCPUs (Intel Xeon).", "r²SCAN+rVV10 single point, 2 runs (209 atoms): 1,255 to 2,145 s each on 16 vCPUs (Intel Xeon).", "rev-vdW-DF2 relaxation (209 atoms): 2,598 s on 16 vCPUs (Intel Xeon).", "rev-vdW-DF2 single point (209 atoms): 390 s on 16 vCPUs (Intel Xeon).", "vdW-DF2 relaxation (209 atoms): 1,047 s on 16 vCPUs (AMD EPYC).", "vdW-DF2 single point (209 atoms): 427 s on 16 vCPUs (Intel Xeon)."]}